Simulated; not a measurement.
{"formula": "Mg2TeS", "space_group": "R3m", "property": "refractive index and optical absorption", "method": {"name": "r²SCAN+rVV10 by independent particles, moved to HSE06's gap, without excitons, local fields, phonons or spin–orbit coupling", "program": "dft", "known_error": "In our tests on 54 crystals with direct gaps over 1.2 eV, it missed the refractive index measured below the gap by 3% on average, while Abbe numbers were about a quarter too high, and absorption near the edge was often only half the measured."}, "notes": ["If p, d or f levels of Te form a band edge, spin–orbit coupling mixes them, which can brighten a weak or forbidden transition, though not one that parity forbids, and can shrink the spread between polarisations.", "The onsets share the error of HSE06's gap. In our tests on 150 semiconductors to which it gave 1 to 4 eV, HSE06 missed the measured gap by 0.3 eV on average, and was up to about 1 eV too narrow in ionic ones.", "The remaining notes are on the crystal's structure and ground state.", "The gap in r²SCAN+rVV10 is typically 20 to 30% too narrow, by our tests.", "With spin–orbit coupling a gap in r²SCAN+rVV10 is usually too narrow, so it needn't be nearer the real one than the gap without."], "caution": "Some of these results are doubtful; see the notes after them.", "structure": {"cell": {"a": 4.26, "c": 21.056}, "sites": [["Mg", "3a", 0, 0, 0], ["Mg", "3a", 0, 0, 0.4805], ["Te", "3a", 0, 0, 0.6124], ["S", "3a", 0, 0, 0.1159]], "relaxed_in": "r²SCAN+rVV10", "starting_structure": "a calculated one from the Materials Project"}, "values": {"refractive_index_at_long_wavelengths": 2.16, "electronic_permittivity": 4.68, "refractive_index_at_589_nm": 2.27, "refractive_index_at_589_nm_by_polarisation": {"across c": 2.27, "along c": 2.28}, "birefringence_at_long_wavelengths": 0.012, "birefringence_at_589_nm": 0.011, "abbe_number": null, "onset_of_direct_absorption_at_1_per_μm_eV": 3.42, "onset_above_band_gap_eV": 1.06, "onset_of_direct_absorption_at_10_per_μm_eV": 4.5, "direct_absorption_at_589_nm_per_μm": 0, "efficiency_of_an_ideal_solar_cell_0.5_μm_thick_by_direct_absorption_percent": 6.2}, "ground_state": {"method": "r²SCAN+rVV10", "program": "dft", "energy_above_hull_meV_per_atom": 97, "magnetic_order": "none"}, "notes_on_the_results": {"notes": ["Every transition is moved up by 0.30 eV, which makes the least direct gap 2.36 eV, as in HSE06. That is also its band gap.", "The transition across r²SCAN+rVV10's least direct gap, at Γ, is weak: its Kane energy 2|p|²/m is 0.90 eV, as a mean over polarisations (1.4 across c and 0.00 along c). That is summed over the 2 transitions within about 0.03 eV of the lowest. The first transition at that point whose mean Kane energy is 1 eV or more lies 1.05 eV higher.", "Direct absorption that is under 1 per μm, but can still matter in a thick piece, begins at the least direct gap of 2.36 eV.", "Some polarisation reaches 1 per μm at 3.41 eV, and at 3.63 eV all of them do, a spread of 0.22 eV. By axis, it is first reached at 3.63 eV across c and 3.41 eV along c.", "Up to 9 eV, the mean ε₂, smoothed, has peaks of 11 at 6.0 eV and 9.2 at 7.2 eV.", "The mean index rises by 0.0851 from 656 to 486 nm, for an Abbe number of 14.9, which doesn't count, since the crystal absorbs at or near those wavelengths.", "Sunlight (AM1.5G) offers 8.1 mA/cm² above the band gap of 2.36 eV, of which a film 500 nm thick on a mirror, with no reflection at its front, absorbs 3.3. With only the radiative loss of a perfect absorber with that gap, a film's efficiency would be 6.2%.", "Spin–orbit coupling, which is left out, narrows the least direct gap by 0.30 eV, and may move the onsets by as much. The absorption at 589 nm could then be much stronger.", "The remaining notes are on the crystal's structure and ground state.", "Another structure of this formula, one from Alexandria in space group I-42d, lies 42 meV per atom below the crystal."]}, "run_times": {"this_property": ["HSE06 single point with band energies (4 atoms, 108 k-points, bands at 1 k-point): 11 s on 16 vCPUs (AMD EPYC).", "r²SCAN+rVV10 single point with independent-particle optics, 2 runs (4 atoms, 196 k-points): 12 s (1 k-point for the optics, 9 empty bands) and 55 s (21 empty bands) on 4 vCPUs (AMD EPYC).", "Together these used 7.4 vCPU-minutes."]}}